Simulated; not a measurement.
{"formula": "BaCa2Mg2Sn2", "space_group": "R-3m", "property": "electric field gradients and quadrupole couplings", "method": {"name": "r²SCAN", "program": "dft", "known_error": "In our tests on 74 crystals, 83 quadrupole couplings of various elements lay typically 10% from the measured ones, and within 25% four times in five, though small ones can be far off."}, "notes": ["The gradients are for atoms at rest. Vzz is the tensor's principal value of largest size. A coupling is the size of eQVzz/h, for the isotope's tabulated quadrupole moment Q (Stone, IAEA, INDC(NDS)-0833, 2021).", "Spin–orbit coupling is left out, which can move the gradients at and beside Sn. In our tests it moved some heavy elements' by next to nothing, and Bi's in Bi₂Se₃ by over half."], "caution": "Some of these results are doubtful; see the notes after them.", "values": {"sites": {"Ba": {"Vzz_1e21_V_per_m2": -1.32, "asymmetry": 0.0, "isotope": "137Ba", "quadrupole_coupling_size_MHz": 7.56, "highest_NQR_line_MHz": 3.78}, "Ca": {"Vzz_1e21_V_per_m2": -0.5, "asymmetry": 0.0, "isotope": "43Ca", "quadrupole_coupling_size_MHz": 0.494, "highest_NQR_line_MHz": 0.106}, "Mg": {"Vzz_1e21_V_per_m2": 0.57, "asymmetry": 0.0, "Vzz_axis": "along c", "isotope": "25Mg", "quadrupole_coupling_size_MHz": 2.72, "highest_NQR_line_MHz": 0.817}, "Sn": {"Vzz_1e21_V_per_m2": -4.93, "asymmetry": 0.0}}}, "structure": {"cell": {"a": 5.084, "c": 29.204}, "sites": [["Ba", "3a", 0, 0, 0], ["Ca", "6c", 0, 0, 0.1384], ["Mg", "6c", 0, 0, 0.4334], ["Sn", "6c", 0, 0, 0.2526]], "relaxed_in": "r²SCAN", "starting_structure": "a calculated one from the Alexandria database"}, "ground_state": {"method": "r²SCAN", "program": "dft", "energy_above_hull_meV_per_atom": 87, "magnetic_order": "none"}, "notes_on_the_results": {"notes": ["At Ba, Ca and Sn, a coarser mesh of k-points may change the gradient by up to a quarter, or by 0.04 × 10²¹ V/m² where it is small."]}, "run_times": {"this_property": ["r²SCAN single point with electric field gradients, 2 runs (7 atoms): 9 s (1,323 k-points) and 10 s (2,048 k-points) on 16 vCPUs."]}}